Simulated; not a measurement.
{"formula": "Ag4Br2Cl2F", "space_group": "C2/m", "property": "Bader charges", "method": {"name": "r²SCAN+rVV10, with Bader's analysis of the density", "program": "our DFT code", "known_error": "In our tests on over 100 crystals, our DFT code's and VASP's mean charges of an element differed by 0.01 e in the median, and by about 0.3 e at most, in perchlorates, where our DFT code's match a calculation with all the electrons."}, "notes": ["A Bader charge is not an oxidation state: in a salt it's usually smaller, and in an alloy it also counts how the atoms share the space.", "Our own script averages the atoms' charges, and gives any maximum of the density on a bond between two like atoms of a non-metal or metalloid to those atoms.", "Electrons between the atoms, as in an electride, count as an atom's unless the density has a maximum there.", "The remaining notes are on the crystal's structure and ground state.", "Without a U, r²SCAN+rVV10 can turn an insulating oxide or halide with moments into a metal.", "r²SCAN+rVV10 can give a metal moments that are too large, or that the real one lacks, and can choose the wrong order."], "caution": "The crystal's structure or ground state is in some doubt; see the notes after the results.", "values": {"mean_charges_e": {"Ag": 0.66, "Br": -0.4, "Cl": -0.53, "F": -0.77}, "mean_basin_volumes_Å3": {"Ag": 18.0, "Br": 28.4, "Cl": 26.3, "F": 12.4}}, "structure": {"cell": {"a": 12.686, "b": 3.88, "c": 9.179, "beta": 120.9}, "sites": [["Ag", "4i", 0.196, 0, 0.2949], ["Ag", "4i", 0.4116, 0, 0.0748], ["Br", "4i", 0.1942, 0, 0.7918], ["Cl", "4i", 0.4041, 0, 0.6289], ["F", "2a", 0, 0, 0]], "relaxed_in": "r²SCAN+rVV10", "starting_structure": "a calculated one from the Alexandria database"}, "ground_state": {"method": "r²SCAN+rVV10", "program": "our DFT code", "energy_above_hull_meV_per_atom": 13, "magnetic_order": "ferromagnetic", "kind_of_order_is_decided_in_this_method": false}, "repeats": [{"of": "Bader's analysis", "report": ["The program critic2 divided VASP's r²SCAN+rVV10 density of our DFT code's structure among the atoms by Bader's method.", "Bader charges, in e, as each element's mean: Ag +0.65, Br −0.39, Cl −0.53 and F −0.77."]}], "notes_on_the_results": {"notes": ["The remaining notes are on the crystal's structure and ground state.", "The crystal's relaxation moved far from the starting structure.", "The magnetic order is undecided, since the lowest states are too close to rank with confidence."]}, "run_times": {"this_property": ["Our DFT code, r²SCAN+rVV10 single point with Bader charges (9 atoms, 525 k-points, spin-polarised): 66 s on 16 vCPUs (Intel Xeon)."]}}